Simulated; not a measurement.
{"film": "amorphous In–Ga–Zn oxide (In:Ga:Zn = 1:4:1)", "defect": "one added H", "method": "Plane-wave PAW DFT in VASP 6.6.1, with the potentials In_d, Ga_d_GW, Zn, O and H, at 450 eV, in a periodic amorphous cell of about 72 metal atoms, made self-consistent at the one k-point (¼, ¼, ¼). Each run begins with a rough one in PBEsol, which in a charged cell gives a BRMIX warning, as it starts from neutral atoms. Every run is a single point at a structure that r²SCAN relaxed in our DFT code, in a cell that a learned potential had quenched. A defect's structure is a minimum from a search about one site. It needn't be the lowest there, nor its charge the stable one. The cell has one defect for about 100 O, and a uniform background cancels any charge. Its O are matched to the perfect film's by the least movement, which also names any vacant site, and a distance from the defect is from the nearest of that site and its H. The O K edge is the absorption of X-rays by one O's 1s electron, in the dipole approximation, as the mean of three polarisations. The cell is made self-consistent, without spin, with a whole 1s electron or half of one taken from that O and from the cell, in the meta-GGA r²SCAN or LAK. With that density held, the empty levels are found at four special k-points. A line's energy is its level, plus the cost in total energy of the whole hole in the same functional, plus one constant for each method, which puts crystalline ZnO's highest peak at 537.6 eV, the median of seven published spectra, which span 1.1 eV. Lines are Gaussians, 1 eV wide at half height, and there are no vibrations or excitations of a second electron. Everything is for 528 to 548 eV. The edge is where the cross-section first reaches 0.25 Mb, the mean energy is weighted by it, and a peak is a maximum that stands out by 3% of the highest. An initial-state shift is the depth of r²SCAN's 1s level with no hole, less the mean in the perfect cell. For that, the levels of the half of the atoms that lie furthest from the defect are aligned with the perfect cell's. The O is the hydroxyl's, or at a vacancy the one within 4 Å whose level the vacancy changes most, up or down. It's compared with the O at the same site of the perfect film. A film's spectrum would be the mean over all its O. The initial-state shifts aren't corrected for the charged defect's periodic images or background. In, Ga and Zn count as bonded to O within 2.65, 2.35 and 2.5 Å, and to H within 2.45, 2.2 and 2.25, and H to O within 1.3.", "film's_making": "The film is modelled by 8 cubic, periodic and stoichiometric cells of 174 atoms, with no surface and no hydrogen of their own. A learned potential cooled each from a melt, at 10 K/ps from 1,900 to 700 K, at no pressure. r²SCAN relaxed the cells to zero pressure, though a cube keeps a shear stress of about 1 GPa, and aged them: it put a vacancy (neutral, and +2) or a proton at each O, or a hydride beside each metal atom, relaxed, undid that and relaxed again, and kept any form that was over 0.04 eV lower with no O–O or metal–metal bond. A wider search can still find lower ones. A sputtered or ALD film isn't made so, and its structure may differ.", "known_errors": "At three sites in r²SCAN with a whole hole, a 3×3×3 mesh in place of the four k-points changed the cross-section by 1% on average, and moved the edge and peaks by at most 0.1 eV, though a faint peak can come or go. No larger cell was tried, and no second code has repeated a spectrum.", "lab_check": "Six measured peaks of crystalline β-Ga₂O₃, In₂O₃ and Mg(OH)₂ were compared with our nearest ones. On the scale that we had fixed beforehand, from the highest peaks of ZnO and MgO, r²SCAN's with a whole hole were 1.0 eV off on average, or 30% of the peaks' spacing, which misses our bar of 15%. That matched different peaks of MgO, so after seeing the spectra we set the scale here on ZnO alone. On it the miss is 0.5 eV (15%) with a whole hole in either functional, which is no fresh test. Half a hole does as well on the oxides, but gives no separate first peak in the hydroxide. The heights weren't checked, and we found no measured spectrum of a film like these or of a defect.", "series": "O K edges: added H atoms in amorphous In–Ga–Zn oxide (In:Ga:Zn = 1:4:1)", "cell": {"name": "cell 4, site 108", "atoms_with_no_defect": "In12 Ga48 Zn12 O102", "side_Å": 12.87, "film's_density_g/cm³": 5.53}, "charge": "+1", "hydrogen_is": "a hydroxyl", "atoms_within_4_Å_of_the_defect_or_described_below,_by_their_numbers_in_this_cell,_xyz_in_Å": "H 174: 0.00 0.00 0.00; O 109: 0.39 -0.18 0.88; O 102: 0.25 0.85 -1.66; O 110: -2.04 -1.02 0.14; Ga 34: 2.23 -0.59 0.59; Ga 49: -0.87 -1.26 1.87; Ga 18: 1.42 2.21 -0.96; O 164: -0.11 -1.95 -2.08; Zn 63: 1.19 -0.67 -2.53; O 80: 2.71 0.75 -0.62; O 104: 0.59 2.81 0.68; Ga 19: -1.41 1.08 -2.37; O 108: 2.02 -2.22 -0.42; O 157: -2.49 1.69 -1.03; Ga 12: 0.77 2.10 2.38; Ga 16: -3.29 0.28 -0.03; O 121: -0.88 -3.01 1.36; O 155: 2.20 0.84 2.50; O 81: -0.83 1.56 3.08; Ga 21: 0.69 -3.38 -1.15; Ga 57: -2.19 -2.91 -0.17; O 152: 0.55 -1.61 3.24; O 88: -2.22 -0.69 2.96; O 154: -2.42 -0.31 -3.03", "O": "atom 109", "is": "a hydroxyl's O", "neighbours_(and_how_many_O_each_metal_has)": "Ga at 1.91 Å (4 O), Ga at 1.93 Å (5 O); H at 0.983 Å", "from_the_defect_Å": 0.98, "in_the_perfect_film": "Ga at 1.86 Å (4 O), Ga at 1.88 Å (4 O), Ga at 1.89 Å (5 O)", "moved_from_there_Å": 0.12, "initial-state_shift_in_r²SCAN_eV": 1.12, "of_which_the_change_from_the_perfect_film_eV": 0.74, "absorption_in_the_perfect_film": {"cross-section_in_Mb_at_every_0.5_eV_from_528_eV": {"r²SCAN, whole hole": "0.00 0.00 0.00 0.00 0.00 0.00 0.00 0.01 0.05 0.12 0.26 0.52 0.86 1.07 1.06 0.97 0.89 0.90 0.97 0.96 0.97 0.96 0.84 0.74 0.68 0.65 0.59 0.52 0.49 0.41 0.33 0.31 0.29 0.30 0.30 0.30 0.32 0.33 0.32 0.32 0.33", "r²SCAN, half a hole": "0.00 0.00 0.00 0.00 0.00 0.00 0.01 0.03 0.06 0.12 0.23 0.41 0.62 0.76 0.82 0.93 1.00 0.98 0.99 1.01 1.14 1.27 1.17 1.03 0.97 0.87 0.78 0.78 0.67 0.52 0.44 0.39 0.38 0.38 0.37 0.39 0.38 0.35 0.34 0.37 0.39", "LAK, whole hole": "0.00 0.00 0.00 0.00 0.00 0.00 0.00 0.01 0.05 0.12 0.26 0.52 0.85 1.01 1.01 0.94 0.89 0.90 0.95 0.94 0.93 0.93 0.83 0.74 0.66 0.61 0.55 0.50 0.47 0.40 0.32 0.30 0.29 0.29 0.29 0.29 0.31 0.32 0.31 0.31 0.32"}, "peaks_in_eV_(and_Mb)": {"r²SCAN, whole hole": "534.7 (1.08), 538.2 (0.98)", "r²SCAN, half a hole": "538.5 (1.27)", "LAK, whole hole": "534.7 (1.03), 537.1 (0.95)"}, "edge_eV": {"r²SCAN, whole hole": 532.98, "r²SCAN, half a hole": 533.05, "LAK, whole hole": 532.97}, "mean_energy_eV": {"r²SCAN, whole hole": 538.81, "r²SCAN, half a hole": 539.3, "LAK, whole hole": 538.8}}, "absorption_with_the_defect": {"cross-section_in_Mb_at_every_0.5_eV_from_528_eV": {"r²SCAN, whole hole": "0.00 0.00 0.00 0.00 0.00 0.00 0.00 0.00 0.00 0.00 0.01 0.05 0.14 0.29 0.52 0.76 0.93 1.05 1.29 1.52 1.53 1.31 1.04 0.96 0.96 0.85 0.72 0.65 0.57 0.52 0.48 0.45 0.39 0.33 0.30 0.27 0.27 0.29 0.32 0.34 0.34", "r²SCAN, half a hole": "0.00 0.00 0.00 0.00 0.00 0.00 0.00 0.00 0.00 0.01 0.03 0.06 0.13 0.24 0.39 0.54 0.66 0.77 0.84 0.81 0.95 1.17 1.29 1.48 1.54 1.32 1.14 1.01 0.88 0.79 0.74 0.64 0.52 0.43 0.37 0.34 0.35 0.37 0.38 0.36 0.38", "LAK, whole hole": "0.00 0.00 0.00 0.00 0.00 0.00 0.00 0.00 0.00 0.00 0.01 0.04 0.12 0.25 0.47 0.73 0.92 1.09 1.40 1.60 1.46 1.21 0.98 0.91 0.93 0.83 0.70 0.62 0.56 0.50 0.47 0.45 0.41 0.35 0.30 0.27 0.26 0.28 0.31 0.33 0.34"}, "peaks_in_eV_(and_Mb)": {"r²SCAN, whole hole": "537.8 (1.56)", "r²SCAN, half a hole": "539.8 (1.56)", "LAK, whole hole": "537.5 (1.60)"}, "edge_eV": {"r²SCAN, whole hole": 534.38, "r²SCAN, half a hole": 534.54, "LAK, whole hole": 534.49}, "mean_energy_eV": {"r²SCAN, whole hole": 539.63, "r²SCAN, half a hole": 540.38, "LAK, whole hole": 539.64}}, "change_from_the_perfect_film_eV": {"edge": {"r²SCAN, whole hole": 1.4, "r²SCAN, half a hole": 1.48, "LAK, whole hole": 1.51}, "mean energy": {"r²SCAN, whole hole": 0.82, "r²SCAN, half a hole": 1.08, "LAK, whole hole": 0.84}}, "run_times": ["r²SCAN ground state, with core levels and field gradients, in VASP, 2 runs (174 to 175 atoms): 909 to 978 s each on 16 vCPUs (AMD EPYC, Intel Xeon).", "r²SCAN single point with a core hole, and its absorption at that density, in VASP, 2 runs (174 to 175 atoms): 1,564 to 2,200 s each on 16 vCPUs (Intel Xeon).", "r²SCAN single point with half a core hole, and its absorption at that density, in VASP, 2 runs (174 to 175 atoms): 1,859 to 2,383 s each on 16 vCPUs (Intel Xeon).", "LAK single point with a core hole, and its absorption at that density, in VASP, 2 runs (174 to 175 atoms): 1,512 to 2,442 s each on 16 vCPUs (AMD EPYC).", "LAK ground state, with core levels and field gradients, in VASP, 2 runs (174 to 175 atoms): 913 to 936 s each on 16 vCPUs (AMD EPYC, Intel Xeon)."]}